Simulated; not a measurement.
{"formula": "C10H8N2O", "space_group": "P-1", "property": "refractive index and optical absorption", "method": {"name": "r²SCAN+rVV10 by independent particles, moved to HSE06's gap, without excitons, local fields, phonons or spin–orbit coupling", "program": "dft", "known_error": "In our tests on three crystals of molecules or rare-gas atoms the refractive index was 6 to 9% too high, partly because their relaxed cells are denser than the measured ones."}, "notes": ["Local fields, which are strong in a molecule or a molecular ion, would lower the index most along its bonds, and can halve the birefringence, though they hardly changed a carbonate's.", "The onsets rest on HSE06's gap, which is too narrow in such crystals, and leave out excitons, which lower a real edge and so take back much of that error, or reverse it. In our two tests, that gap lay 0.3 and 0.4 eV above the measured edge of absorption.", "Coordinates of k are in the reciprocal axes of the conventional cell.", "The remaining notes are on the crystal's structure and ground state.", "In a crystal of molecules, the gap in r²SCAN+rVV10 was typically 35 to 45% narrower than by G₀W₀ in our tests."], "values": {"refractive_index_at_long_wavelengths": 1.85, "electronic_permittivity": 3.48, "refractive_index_at_589_nm": 1.95, "refractive_index_at_589_nm_by_polarisation": {"at 12° from a": 1.53, "at 27° from b": 1.94, "at 13° from c": 2.38}, "birefringence_at_long_wavelengths": 0.635, "birefringence_at_589_nm": 0.852, "abbe_number": 9.2, "onset_of_direct_absorption_at_1_per_μm_eV": 3.26, "onset_above_band_gap_eV": 0.07, "onset_of_direct_absorption_at_10_per_μm_eV": 3.52, "direct_absorption_at_589_nm_per_μm": 0, "efficiency_of_an_ideal_solar_cell_0.5_μm_thick_by_direct_absorption_percent": 2.3}, "structure": {"cell": {"a": 6.938, "b": 7.748, "c": 8.792, "alpha": 72.72, "beta": 74.33, "gamma": 68.39}, "sites": [["C", "2i", 0.1315, 0.3765, 0.1852], ["C", "2i", 0.1807, 0.1916, 0.1443], ["C", "2i", 0.2223, 0.16, -0.0067], ["C", "2i", 0.2292, 0.8666, 0.2619], ["C", "2i", 0.234, 0.7292, 0.4192], ["C", "2i", 0.2655, 0.9742, 0.9714], ["C", "2i", 0.2703, 0.8273, 0.114], ["C", "2i", 0.2999, 0.0826, 0.676], ["C", "2i", 0.3041, 0.9363, 0.8171], ["C", "2i", 0.3405, 0.7506, 0.8021], ["H", "2i", 0.0349, 0.5749, 0.7592], ["H", "2i", 0.087, 0.7764, 0.5024], ["H", "2i", 0.1627, 0.4809, 0.0755], ["H", "2i", 0.2246, 0.3617, 0.2732], ["H", "2i", 0.2261, 0.2786, 0.8907], ["H", "2i", 0.2563, 0.5877, 0.4059], ["H", "2i", 0.314, 0.6801, 0.1078], ["H", "2i", 0.3638, 0.7227, 0.4712], ["O", "2i", 0.1796, 0.048, 0.2772], ["N", "2i", 0.2945, 0.2067, 0.5622], ["N", "2i", 0.3681, 0.5952, 0.7963]], "relaxed_in": "r²SCAN+rVV10", "starting_structure": "a measured one from the Crystallography Open Database"}, "ground_state": {"method": "r²SCAN+rVV10", "program": "dft", "energy_above_hull_meV_per_atom": 287, "magnetic_order": "none"}, "notes_on_the_results": {"notes": ["Every transition is moved up by 0.65 eV, which makes the least direct gap 3.23 eV, as in HSE06. The band gap in HSE06 is 3.19 eV, and without phonons nothing is absorbed between the two.", "The transition across r²SCAN+rVV10's least direct gap, at a point near k = (0, 0.44, 0.33), is weak: its Kane energy 2|p|²/m is 0.03 eV, as a mean over polarisations. The first transition at that point whose mean Kane energy is 1 eV or more lies 0.34 eV higher.", "Some polarisation reaches 1 per μm at 3.23 eV, and each has done so by 4.56 eV. But they don't all reach it at once until 6.06 eV.", "Up to 10 eV, the mean ε₂, smoothed by 0.1 eV, has 6 peaks, of which the lowest in energy and the most prominent are 12 at 3.6 eV, 2.1 at 5.0 eV, 4.0 at 6.2 eV and 2.6 at 9.6 eV.", "The mean indices, the absorption, its onsets and the efficiency are from n and k averaged over the three principal polarisations, whose permittivities are the eigenvalues of the complex tensor. The electronic permittivity is the mean of those eigenvalues in the static limit, and so needn't be the mean index squared.", "Sunlight (AM1.5G) offers 1.1 mA/cm² above the band gap of 3.19 eV, of which a film 500 nm thick on a mirror, with no reflection at its front, absorbs 0.9. With only the radiative loss of a perfect absorber with that gap, a film's efficiency would be 2.3%.", "At photon energies where a polarisation has a negative ε₁ and an ε₂ under 0.05, it reflects light and hardly absorbs it, so its k counts as zero in the absorption, the onsets and the efficiency.", "The remaining notes are on the crystal's structure and ground state.", "Its volume ends 8% smaller than in the measured structure from which it began. The calculation leaves out thermal and zero-point expansion."]}, "run_times": {"this_property": ["HSE06 single point with band energies (42 atoms, 36 k-points, bands at 7 k-points): 36 s on 32 vCPUs (AMD EPYC).", "r²SCAN+rVV10 single point with independent-particle optics (42 atoms, 48 k-points, 165 bands, k·p interpolation between the k-points): 27 s on 16 vCPUs (AMD EPYC).", "r²SCAN+rVV10 single point with independent-particle optics (42 atoms, 48 k-points, 1 k-point for the optics, 59 empty bands): 22 s on 16 vCPUs (AMD EPYC).", "Together these used 32 vCPU-minutes."]}}